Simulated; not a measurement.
{"formula": "YNbGe", "space_group": "I4/mmm", "property": "orbital make-up of the electronic states", "method": {"name": "r²SCAN, with Löwdin's projections of the states", "program": "our DFT code", "known_error": "In our tests on 61 crystals, our DFT code and VASP agreed within 0.05 eV on a centre and 1 point on a share nine times in ten, but another choice of orbitals often changes a share by 10 to 60% of itself, and typically moves a centre by 0.1 eV, or by 0.3 for an early metal's d and 0.7 for a metal's p."}, "notes": ["Our DFT code projects the states on free atoms' orbitals, made orthogonal by Löwdin's method, and our own script averages over energy, so counts and shares are approximate.", "A shell's centre is the mean energy of the middle 80% of its filled states, over all its element's atoms, and its marks are the means around their 10% and 90% points. Its count includes its share of the bonds, so a formally empty shell has one too.", "Energies are from the Fermi level, and states are counted down to −17 eV. A shell may have gaps between its marks, so its centre is a mean and needn't be a level. Weight in a distant band can pull a mark far out, and the centre too.", "Densities of states are of both spins, and are converged to about 5%, except beside narrow peaks and in dips. Those at the Fermi level are averaged over about 0.1 eV, so beside a steep edge they take in its tail.", "The rest of the states lies in shells that aren't named, such as most elements' outer s, or in no orbital, as between the atoms. Most metals' empty p shells aren't projected on, so their neighbours' counts and shares take in part of that weight.", "The d shell of Y is wide enough to take in part of the neighbours' states, so its weight in the filled states and at the Fermi level can be too high.", "The remaining notes are on the crystal's structure and ground state.", "r²SCAN can give a metal moments that are too large, or that the real one lacks, and can choose the wrong order."], "values": {"filled_shells": {"Y 4d": {"electrons_per_atom": 2.1, "centre_eV": -1.77, "lower_mark_eV": -6.1, "upper_mark_eV": -0.3}, "Nb 4d": {"electrons_per_atom": 4.2, "centre_eV": -1.84, "lower_mark_eV": -4.4, "upper_mark_eV": -0.4}, "Ge 4s": {"electrons_per_atom": 1.3, "centre_eV": -8.69, "lower_mark_eV": -9.3, "upper_mark_eV": -6.6}, "Ge 4p": {"electrons_per_atom": 3.1, "centre_eV": -2.51, "lower_mark_eV": -4.0, "upper_mark_eV": -1.0}}, "states_at_the_fermi_level_per_eV_per_atom": 0.57, "mean_states_per_eV_per_atom_in_ranges_from_the_fermi_level": {"−1.5 to 0 eV": 0.76, "−0.3 to 0 eV": 0.77, "0 to 0.3 eV": 0.49, "0 to 1.5 eV": 0.49}, "shares_at_the_fermi_level_percent": {"Nb 4d": 47, "Y 4d": 29, "Ge 4p": 15, "the rest": 9}, "states_at_the_fermi_level_per_eV_per_atom_of_its_element": {"Y 4d": 0.49, "Nb 4d": 0.8, "Ge 4s": 0.008, "Ge 4p": 0.26}}, "structure": {"cell": {"a": 3.996, "c": 15.864}, "sites": [["Y", "4e", 0, 0, 0.1761], ["Nb", "4c", 0, 0.5, 0], ["Ge", "4e", 0, 0, 0.376]], "relaxed_in": "r²SCAN", "starting_structure": "a calculated one from the Alexandria database"}, "ground_state": {"method": "r²SCAN", "program": "our DFT code", "energy_above_hull_meV_per_atom": 31, "magnetic_order": "antiferromagnetic"}, "notes_on_the_results": {"notes": ["Within 1.5 eV of the Fermi level the density of states, per eV and atom and averaged over about 0.1 eV, is highest (1.10) at the lower end of that range. Within 1.5 eV of the Fermi level it is lowest (0.33) at +1.05 eV.", "The remaining notes are on the crystal's structure and ground state.", "The crystal lies 31 meV per atom above another structure of this formula, one from OQMD in space group P4/nmm."]}, "run_times": {"this_property": ["Our DFT code, r²SCAN single point with density of states (12 atoms, 243 k-points, 1,445-point k-mesh for the density of states, spin-polarised): 22 s on 16 vCPUs (AMD EPYC)."]}}